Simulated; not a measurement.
{"formula": "InN", "space_group": "F-43m", "property": "electronic permittivity and Born charges", "method": {"name": "HSE06 perturbation theory, with the ions held, on the structure from r²SCAN", "program": "dft", "known_error": "In our tests of HSE06 on 19 crystals without moments, the electronic permittivity was typically 2% from the measured one, and at worst 35% too low."}, "notes": ["HSE06, or a U, can also open a gap in a crystal that is really a metal, and an insulator's response then doesn't apply to it.", "The indices and the reflectance, at normal incidence, hold well below the gap and above the vibrations, and the polarisability is by Clausius and Mossotti's relation.", "The structure's stability wasn't tested in HSE06."], "caution": "Some of these results are doubtful; see the notes after them.", "structure": {"cell": {"a": 4.999}, "sites": [["In", "4a", 0, 0, 0], ["N", "4c", 0.25, 0.25, 0.25]], "relaxed_in": "r²SCAN", "starting_structure": "a calculated one from the Open Quantum Materials Database"}, "values": {"electronic_permittivity": 7.97, "refractive_index": 2.82, "principal_refractive_indices": [2.824, 2.824, 2.824], "birefringence": 0.0, "reflectance_below_the_gap": 0.227, "electronic_polarisability_Å3_per_formula_unit": 5.21, "electronic_permittivity_tensor": [[7.97, 0, 0], [0, 7.97, 0], [0, 0, 7.97]], "born_charges_e": [{"site": "In", "mean": 2.96}, {"site": "N", "mean": -2.96}]}, "measured": ["Measured on InN (zincblende, F-43m): electronic permittivity 6.97 (film, 2.1e+19 carriers per cm³, 298 K, n-type, degenerate, spectroscopic ellipsometry).", "Measured on InN (zincblende, F-43m): electronic permittivity 6.95 (film, 2.2e+19 carriers per cm³, 298 K, n-type, degenerate, spectroscopic ellipsometry).", "Measured on InN (zincblende, F-43m): electronic permittivity 6.64 (film, 3.8e+19 carriers per cm³, 298 K, n-type, degenerate, spectroscopic ellipsometry).", "Measured on InN (wurtzite, P63mc): refractive index 2.56 (at 589 nm).", "Measured on InN (wurtzite, P63mc): refractive index 3.12 (at 660 nm)."], "ground_state": {"method": "r²SCAN", "program": "dft", "energy_above_hull_meV_per_atom": 13, "magnetic_order": "none"}, "notes_on_the_results": {"notes": ["The crystal has no gap in r²SCAN, and a separate run found one of 0.47 eV in HSE06.", "Where the gap without exact exchange is narrow or closed, as it is here, HSE06's electronic permittivity can be far off.", "The remaining notes are on the crystal's structure and ground state.", "The crystal lies 13 meV per atom above another structure of this formula, a measured one (COD 1010169) in space group P6_3mc.", "The ground state's bands, in r²SCAN, touch or overlap only slightly, and that functional can close a real gap."]}, "run_times": {"this_property": ["HSE06 single point (2 atoms, 6×6×6 k-mesh): 3 s on 16 vCPUs (Intel Xeon).", "HSE06 DFPT permittivity and Born charges with their ground state (2 atoms, 6×6×6 k-mesh, 8×8×8 k-mesh for the field's response in a reduced basis, 4×4×4 k-mesh for the exact exchange in that response): 29 s on 16 vCPUs (Intel Xeon).", "Together these used 8.5 vCPU-minutes."]}}